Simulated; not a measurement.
{"material": "amorphous W₆₇Si₃₃", "nominal_atomic_percent": {"Si": 33.0, "W": 67.0}, "how_its_cells_were_made": "The learned potential PET-MAD-S 1.6 cooled 6 melts of about 100 atoms (starting temperature 2800 to 3300 K) at 31 to 36 K/ps, with its pressure corrected to DFT's, to 45% of their starting temperature, and then to 300 K in a few ps. VASP, in r²SCAN at one k-point, without spin, then relaxed each glass's atoms and volume at 0 K. So fast a quench leaves more disorder than a real glass has, and the composition may really crystallise or unmix.", "cell": "Number 2 of 6. One cell's values scatter about the glass's.", "atoms_in_the_cell": {"Si": 33, "W": 67}, "structure": {"method": "A learned potential's quench, relaxed in r²SCAN by VASP.", "cubic_cell_side_angstrom": 11.458, "positions_angstrom": {"Si": [[4.2, 0.3, 4.67], [5.85, 1.88, 8.88], [3.4, 5.88, 6.76], [6.91, 5.34, 10.16], [4.39, 9.74, 2.98], [0.64, 0.15, 6.38], [8.29, 11.06, 5.41], [0.17, 10.73, 9.02], [10.81, 9.02, 11.05], [7.0, 8.81, 9.91], [9.63, 9.1, 3.34], [10.09, 2.39, 3.33], [6.25, 2.79, 2.15], [5.27, 5.62, 8.26], [10.81, 7.06, 5.42], [9.09, 7.43, 10.3], [7.26, 3.26, 5.82], [6.51, 6.03, 3.21], [0.65, 3.39, 6.43], [0.26, 5.79, 9.52], [3.04, 8.27, 11.13], [2.89, 0.5, 1.07], [10.78, 2.74, 10.75], [2.53, 8.36, 7.53], [4.76, 10.88, 7.08], [0.74, 9.41, 4.22], [3.1, 2.26, 3.24], [6.95, 7.53, 5.46], [7.1, 0.61, 0.63], [8.3, 5.16, 1.42], [3.42, 1.72, 8.63], [7.14, 10.7, 2.67], [2.72, 6.32, 3.05]], "W": [[0.92, 8.27, 9.3], [9.43, 5.0, 10.47], [2.68, 1.62, 6.18], [8.79, 2.57, 1.09], [5.21, 2.54, 4.65], [2.81, 6.38, 9.26], [5.13, 7.11, 10.33], [3.02, 9.74, 5.49], [4.33, 3.99, 10.0], [9.41, 9.37, 8.91], [4.74, 7.51, 1.72], [3.22, 5.74, 0.55], [7.03, 9.86, 7.53], [4.56, 0.57, 10.66], [9.02, 8.73, 5.94], [7.37, 7.05, 7.99], [7.33, 11.34, 9.66], [4.9, 7.93, 7.06], [4.61, 9.7, 9.41], [7.67, 1.38, 3.8], [11.4, 9.95, 1.8], [7.22, 7.22, 0.5], [2.06, 11.3, 3.28], [9.65, 0.07, 7.48], [5.79, 5.29, 5.71], [3.79, 2.9, 0.87], [8.82, 2.08, 9.17], [8.72, 5.44, 6.21], [1.37, 4.15, 11.12], [5.03, 0.61, 2.37], [8.45, 9.77, 0.4], [10.55, 11.37, 4.42], [6.75, 2.85, 10.97], [8.18, 4.07, 3.69], [1.64, 4.18, 2.45], [0.84, 2.06, 4.35], [5.74, 9.78, 0.58], [0.47, 1.56, 1.39], [6.99, 1.08, 6.89], [1.87, 7.33, 5.12], [10.21, 0.25, 10.78], [9.6, 2.46, 6.12], [6.01, 10.01, 4.98], [1.75, 1.53, 10.51], [0.75, 6.76, 0.26], [1.6, 10.3, 11.18], [2.51, 10.88, 8.21], [2.13, 3.87, 8.32], [7.23, 8.35, 2.98], [9.39, 0.22, 1.96], [4.59, 7.52, 4.4], [7.28, 3.99, 8.18], [0.16, 9.13, 6.79], [2.69, 4.29, 5.07], [11.06, 4.59, 4.49], [0.23, 1.73, 8.35], [2.3, 8.61, 2.08], [5.75, 4.97, 0.85], [4.69, 3.33, 7.12], [4.48, 4.59, 3.12], [9.72, 7.36, 1.3], [9.07, 6.52, 3.72], [0.27, 7.09, 2.98], [10.38, 4.1, 8.13], [10.65, 4.59, 1.75], [10.04, 6.92, 7.95], [0.87, 5.93, 7.08]]}}, "density": {"method": "The volume that VASP's r²SCAN gave after the learned potential's quench.", "known_error": "Against 31 measured amorphous metals it was 3% high on average, and its root-mean-square error in a change was 9%.", "g_per_cm3": 14.6}, "resistivity": {"method": "Calculated by the Kubo–Greenwood formula, in r²SCAN without spin, by our plane-wave PAW DFT code, at 500 eV on a shifted 3×3×3 mesh. The formula's delta function is broadened to a half-width of 0.1 eV at 1/e of its height. The conductivity is averaged over the axes. The structure is VASP's relaxed one, with no thermal motion, so the temperature enters only by the Fermi function. Spin–orbit coupling, localisation beyond the cell, and a real sample's impurities, voids and surfaces are left out.", "known_error": "It narrowly missed our bar on 93 measured amorphous metals with under 40% of Mn, Fe and Co. It was about 10% low on average, and the root-mean-square error of the logarithm was 26% (32% among films), against 53% for one constant. By a split made afterwards, the 71 that are based on transition metals give 21% against 28%, with 83% of clearly different pairs in the right order, where our bar is 85%. All ten that measure over 300 µΩ cm came out at 0.4 to 0.7 of that. Only one of the 93 held nitrogen, and none was a boride or phosphide of an early transition metal.", "cautions": ["Some of these results are doubtful; see the notes after them."], "at_300_k_microohm_cm": 175.0, "at_other_broadenings_microohm_cm": {"0.05 eV": 192.0, "0.2 eV": 168.0, "0.4 eV": 159.0}, "notes_on_the_results": {"cautions": ["In this cell, the program found no broadening at which the conductivity is level at 300 K.", "Among the checked alloys that were calculated at 100 to 200 µΩ cm, one constant did as well as this method (22%), so a small difference from another such alloy may not be real."]}}, "density_of_states": {"method": "Our sums over the same levels, in r²SCAN without spin, by our plane-wave PAW DFT code, each broadened by exp(−x²/s²) with s = 0.15 eV, and counting both spins.", "known_error": "It wasn't checked against measurements. A measured Sommerfeld coefficient is larger than the bare one, by the electrons' coupling to vibrations and spins.", "at_the_fermi_level_per_ev_and_atom": 0.49}, "run_times": ["r²SCAN ground state and Kubo–Greenwood sums in our DFT code (100 atoms): 157 s on 16 vCPUs (AMD EPYC)."]}